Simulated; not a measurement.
{"formula": "SrSnSe2", "space_group": "Pmc2_1", "property": "spin–orbit splittings at the band edges", "method": {"name": "r²SCAN with spin–orbit coupling", "program": "dft", "known_error": "In our tests on 11 semiconductors with no atom heavier than tellurium, r²SCAN's split-off energies were typically 5% under the measured ones (in Carrier and Wei, arXiv:cond-mat/0403409), while its gaps are usually too narrow, and its spin splittings have had only one test against measurement (Sakano et al., arXiv:1205.3005)."}, "notes": ["The bands, and so the gap, were made self-consistent with spin–orbit coupling, with no atom moved.", "Coordinates of k are in the reciprocal axes of the conventional cell."], "caution": "The crystal's structure or ground state is in some doubt; see the notes after the results.", "values": {"r²SCAN_gap_without_the_coupling_eV": 0.54, "r²SCAN_gap_with_the_coupling_eV": 0.51, "valence_top_at": "near k = (0.48, 0, 0)", "conduction_bottom_at": "near k = (0.02, 0.5, 0)", "valence_spin_splitting_meV": 35, "valence_spin_splitting_coefficient_α_eV_Å": 0.61, "conduction_spin_splitting_meV": 42, "conduction_spin_splitting_coefficient_α_eV_Å": 0.98}, "structure": {"cell": {"a": 4.403, "b": 4.271, "c": 11.829}, "sites": [["Sr", "2a", 0, 0.2095, 0], ["Sn", "2b", 0.5, 0.3501, 0.2345], ["Se", "2a", 0, 0.241, 0.7266], ["Se", "2b", 0.5, 0.2902, 0.4545]], "relaxed_in": "r²SCAN+rVV10", "starting_structure": "a calculated one from the Open Quantum Materials Database"}, "ground_state": {"method": "r²SCAN+rVV10", "program": "dft", "energy_above_hull_meV_per_atom": 17, "magnetic_order": "none"}, "notes_on_the_results": {"notes": ["Without the coupling, neither edge is a threefold level that lies clear of the other bands, so no split-off energy is given.", "Spins at the valence edge: the band's two branches lie 35 meV apart. The edge lies 0.030 Å⁻¹ from the zone-boundary point k = (0.5, 0, 0), where time reversal makes them meet, and 7.7 meV higher than the band there. Near that point they part by 2αk, with a linear coefficient α of 0.61 eV Å along [1 0 0], 0.52 along [0 1 0], and next to nothing at right angles to both. The spins circle round the point at right angles to k, in Rashba's pattern. Their component along any one axis makes up at most 58% of their squared length, with each direction of k weighted by its splitting squared. Rashba's pattern makes up 99% of the spins' squared length, with the same weights.", "Spins at the conduction edge: the band's two branches lie 42 meV apart. The edge lies 0.030 Å⁻¹ from the zone-boundary point k = (0, 0.5, 0), where time reversal makes them meet, and 9.2 meV lower than the band there. Near that point they part by 2αk, with a linear coefficient α of 0.98 eV Å along [0 1 0], 0.73 along [1 0 0], and next to nothing at right angles to both. The edge's offset is partly in a direction with less splitting, and parts the levels only as 0.022 Å⁻¹ would at the largest α. The spins turn the opposite way to k as k goes round the point, in Dresselhaus's pattern. Their component along any one axis makes up at most 66% of their squared length, with each direction of k weighted by its splitting squared. Rashba's pattern makes up 3% of the spins' squared length, with the same weights.", "The remaining notes are on the crystal's structure and ground state.", "At its size, the gap in r²SCAN+rVV10 is typically 20 to 40% too narrow, by our tests, and can be under half the real one."]}, "run_times": {"this_property": ["r²SCAN single point, 2 runs (8 atoms): 9 s (50 k-points) and 23 s (196 k-points) on 4 vCPUs (AMD EPYC).", "r²SCAN single point with band energies (8 atoms, 100 k-points, bands at 132 k-points): 12 s on 16 vCPUs (AMD EPYC).", "r²SCAN single point with band energies, 2 runs (8 atoms, 100 k-points): 12 s (bands at 7 k-points) and 14 s (bands at 16 k-points) on 4 vCPUs (AMD EPYC).", "r²SCAN+SOC single point with band energies (8 atoms, 72 k-points, with a search for the band edges over many further k-points): 35 s on 16 vCPUs (AMD EPYC).", "Together these used 16 vCPU-minutes."]}}